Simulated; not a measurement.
{"material": "amorphous Mg₀.₅Ta₀.₅O₁.₀₇N₀.₄₆ on GaN", "family": "amorphous insulators on GaN and silicon carbide", "design": {"channel": "GaN", "host": "Ta", "guest": "Mg", "share": 0.5, "nitrogen": 0.3}, "what": "one periodic stack of amorphous Mg₀.₅Ta₀.₅O₁.₀₇N₀.₄₆ and GaN(0001), with two interfaces", "formula": "Ga120Mg24Ta24H18N144O57", "method": "Quenched from the melt with the learned potential PET-MAD, and partly relaxed in r²SCAN with the channel's inner planes held. The barriers use this stack's line-up, HSE06 edges for the channel, and dielectric-dependent PBE0 edges for the vibrating glass. The channel is two mirrored halves, whose backs are capped with hydrogen and face each other across a gap.", "check_against_measurements": {"summary": "Barriers for holes were compared with 18 photoemission values from three groups, mostly of simple oxides on GaN. A change of insulator within one group's values was 0.63 eV off, against 1.03 eV for predicting no change, but among the metal oxides alone it was hardly better than predicting no change. Barriers for electrons failed the same check (1.6 eV off, no better than no change), and oxynitrides, the interface's own dipole and the other properties are unchecked.", "properties": {"barrier for holes": {"bar": "missed, with an error in a change of 0.63 eV, where 0.5 was allowed and predicting no change gives 1.03", "least_change_taken_as_resolved": "0.65 eV"}}, "failed": {"barrier for electrons": "an error in a change of 1.63 eV, against a bar of 0.50 and 1.60 for predicting no change"}}, "known_limit": "Against 12 measured cases on GaN and SiC, ten of this method's conduction edges were within about 0.8 eV, as often high as low. MgO's was about 3 eV too low, and that of an oxide of Al and Ti 1.5 eV too high. So a change in the barrier for electrons between insulators was no better than predicting none.", "caveats": ["By our own rule, a cell is partly crystallised if its cations' strongest Bragg peak is over half a perfect crystal's. Glassy ones have 0.15 to 0.4 of it, and some lie between.", "The hybrid's gaps of these glasses can miss those of real films by about 2 eV either way. Silica's is 9.9 eV against a measured 8.9 (Afanas'ev and Stesmans, 2000), and MgO's barriers on GaN are 2.3 eV for holes and 0.1 for electrons, against a measured 1.2 and 2.8 (Supardan and colleagues, 2019)."], "why_null": "On GaN, this method put the conduction edge about 3 eV too low for MgO, and 1.5 eV too high for an oxide of Al and Ti, so it gives no barrier for electrons for insulators like those.", "against_photoemission": "This very pair wasn't compared. In the check's MgO on GaN, the insulator's conduction edge over the channel's valence edge is 2.91 eV below one group's measured value, and the barrier for holes is 1.12 eV above one group's measured value. In the check's Ta₂O₅ on GaN, the insulator's conduction edge over the channel's valence edge is 0.78 eV above one group's measured value, and the barrier for holes is 0.44 eV above one group's measured value. Nitrogen moves the valence edge, and this design may miss by another amount.", "quench_ps": 13.8, "partly_crystallised": false, "strongest_bragg_peak_of_the_cations": 0.313, "barriers_ev": {"electrons": null, "holes": 0.34}, "r2scan_gap_at_one_k_point_ev": 1.85, "largest_force_left_ev_angstrom": 0.354, "structure_from_learned_potential": {"lattice_angstrom": [[9.567, 5.524, 0.0], [-9.567, 5.524, 0.0], [0.0, 0.0, 46.956]], "sites_fractional": [["Ga", 0.9948, 0.5, 0.5966], ["Ga", 0.1637, 0.8311, 0.5971], ["Ga", 0.0014, 0.0027, 0.5975], ["Ga", 0.1629, 0.3333, 0.599], ["Ga", 0.329, 0.6666, 0.5987], ["Ga", 0.3279, 0.1657, 0.5965], ["Ga", 0.4951, 0.4998, 0.5962], ["Ga", 0.6651, 0.8359, 0.5954], ["Ga", 0.4981, 0.0051, 0.598], ["Ga", 0.6641, 0.3329, 0.5957], ["Ga", 0.8308, 0.6681, 0.5967], ["Ga", 0.8312, 0.1669, 0.5994], ["N", 0.164, 0.6643, 0.5837], ["N", 0.3308, 0.9993, 0.5837], ["N", 0.1635, 0.1685, 0.583], ["N", 0.3285, 0.5011, 0.5841], ["N", 0.4962, 0.8353, 0.585], ["N", 0.4969, 0.3333, 0.583], ["N", 0.6627, 0.6671, 0.5834], ["N", 0.8333, 0.0024, 0.5839], ["N", 0.6647, 0.1659, 0.5834], ["N", 0.8298, 0.5015, 0.5831], ["N", 0.9988, 0.8341, 0.5835], ["N", 0.9965, 0.3337, 0.5845], ["Ga", 0.1666, 0.6663, 0.5422], ["Ga", 0.3334, 0.0, 0.5422], ["Ga", 0.1662, 0.1671, 0.542], ["Ga", 0.3319, 0.4999, 0.5425], ["Ga", 0.4988, 0.8336, 0.5426], ["Ga", 0.4995, 0.3331, 0.5418], ["Ga", 0.6662, 0.6663, 0.5418], ["Ga", 0.8341, 0.0013, 0.5423], ["Ga", 0.6667, 0.1662, 0.5422], ["Ga", 0.8332, 0.5003, 0.5418], ["Ga", 0.0003, 0.8338, 0.5421], ["Ga", 0.9996, 0.333, 0.5428], ["N", 0.0, 0.5, 0.5286], ["N", 0.1667, 0.8333, 0.5286], ["N", 0.0, 0.0, 0.5286], ["N", 0.1667, 0.3333, 0.5286], ["N", 0.3333, 0.6667, 0.5286], ["N", 0.3333, 0.1667, 0.5286], ["N", 0.5, 0.5, 0.5286], ["N", 0.6667, 0.8333, 0.5286], ["N", 0.5, 0.0, 0.5286], ["N", 0.6667, 0.3333, 0.5286], ["N", 0.8333, 0.6667, 0.5286], ["N", 0.8333, 0.1667, 0.5286], ["Ga", 0.0, 0.5, 0.4869], ["Ga", 0.1667, 0.8333, 0.4869], ["Ga", 0.0, 0.0, 0.4869], ["Ga", 0.1667, 0.3333, 0.4869], ["Ga", 0.3333, 0.6667, 0.4869], ["Ga", 0.3333, 0.1667, 0.4869], ["Ga", 0.5, 0.5, 0.4869], ["Ga", 0.6667, 0.8333, 0.4869], ["Ga", 0.5, 0.0, 0.4869], ["Ga", 0.6667, 0.3333, 0.4869], ["Ga", 0.8333, 0.6667, 0.4869], ["Ga", 0.8333, 0.1667, 0.4869], ["N", 0.1667, 0.6667, 0.4733], ["N", 0.3333, 1.0, 0.4733], ["N", 0.1667, 0.1667, 0.4733], ["N", 0.3333, 0.5, 0.4733], ["N", 0.5, 0.8333, 0.4733], ["N", 0.5, 0.3333, 0.4733], ["N", 0.6667, 0.6667, 0.4733], ["N", 0.8333, 1.0, 0.4733], ["N", 0.6667, 0.1667, 0.4733], ["N", 0.8333, 0.5, 0.4733], ["N", 0.0, 0.8333, 0.4733], ["N", 1.0, 0.3333, 0.4733], ["Ga", 0.1667, 0.6667, 0.4316], ["Ga", 0.3333, 1.0, 0.4316], ["Ga", 0.1667, 0.1667, 0.4316], ["Ga", 0.3333, 0.5, 0.4316], ["Ga", 0.5, 0.8333, 0.4316], ["Ga", 0.5, 0.3333, 0.4316], ["Ga", 0.6667, 0.6667, 0.4316], ["Ga", 0.8333, 1.0, 0.4316], ["Ga", 0.6667, 0.1667, 0.4316], ["Ga", 0.8333, 0.5, 0.4316], ["Ga", 0.0, 0.8333, 0.4316], ["Ga", 1.0, 0.3333, 0.4316], ["N", 0.0, 0.5, 0.418], ["N", 0.1667, 0.8333, 0.418], ["N", 0.0, 0.0, 0.418], ["N", 0.1667, 0.3333, 0.418], ["N", 0.3333, 0.6667, 0.418], ["N", 0.3333, 0.1667, 0.418], ["N", 0.5, 0.5, 0.418], ["N", 0.6667, 0.8333, 0.418], ["N", 0.5, 0.0, 0.418], ["N", 0.6667, 0.3333, 0.418], ["N", 0.8333, 0.6667, 0.418], ["N", 0.8333, 0.1667, 0.418], ["Ga", 0.0, 0.5, 0.3763], ["Ga", 0.1667, 0.8333, 0.3763], ["Ga", 0.0, 0.0, 0.3763], ["Ga", 0.1667, 0.3333, 0.3763], ["Ga", 0.3333, 0.6667, 0.3763], ["Ga", 0.3333, 0.1667, 0.3763], ["Ga", 0.5, 0.5, 0.3763], ["Ga", 0.6667, 0.8333, 0.3763], ["Ga", 0.5, 0.0, 0.3763], ["Ga", 0.6667, 0.3333, 0.3763], ["Ga", 0.8333, 0.6667, 0.3763], ["Ga", 0.8333, 0.1667, 0.3763], ["N", 0.1667, 0.6667, 0.3627], ["N", 0.3333, 1.0, 0.3627], ["N", 0.1667, 0.1667, 0.3627], ["N", 0.3333, 0.5, 0.3627], ["N", 0.5, 0.8333, 0.3627], ["N", 0.5, 0.3333, 0.3627], ["N", 0.6667, 0.6667, 0.3627], ["N", 0.8333, 1.0, 0.3627], ["N", 0.6667, 0.1667, 0.3627], ["N", 0.8333, 0.5, 0.3627], ["N", 0.0, 0.8333, 0.3627], ["N", 1.0, 0.3333, 0.3627], ["H", 0.3333, 1.0, 0.3409], ["H", 0.1667, 0.1667, 0.3409], ["H", 0.3333, 0.5, 0.3409], ["H", 0.5, 0.8333, 0.3409], ["H", 0.6667, 0.6667, 0.3409], ["H", 0.6667, 0.1667, 0.3409], ["H", 0.8333, 0.5, 0.3409], ["H", 0.0, 0.8333, 0.3409], ["H", 1.0, 0.3333, 0.3409], ["Ga", 0.0094, 0.5056, 0.0002], ["Ga", 0.1713, 0.8344, 0.9982], ["Ga", 0.0047, 0.0052, 0.0073], ["Ga", 0.1737, 0.3431, 0.9985], ["Ga", 0.3408, 0.6723, 0.0021], ["Ga", 0.34, 0.1748, 0.9985], ["Ga", 0.5069, 0.5088, 0.9988], ["Ga", 0.6717, 0.8382, 0.9997], ["Ga", 0.5065, 0.0095, 0.0003], ["Ga", 0.6704, 0.3349, 0.001], ["Ga", 0.836, 0.6701, 0.9995], ["Ga", 0.8423, 0.1735, 0.9967], ["N", 0.1725, 0.6719, 0.0141], ["N", 0.3343, 0.004, 0.0124], ["N", 0.1726, 0.1729, 0.0132], ["N", 0.3396, 0.5064, 0.0144], ["N", 0.5058, 0.8412, 0.0142], ["N", 0.5051, 0.339, 0.0139], ["N", 0.6732, 0.6734, 0.0141], ["N", 0.8379, 0.0057, 0.0138], ["N", 0.6761, 0.1705, 0.0138], ["N", 0.8399, 0.5043, 0.013], ["N", 0.0057, 0.837, 0.0131], ["N", 0.0055, 0.338, 0.0134], ["Ga", 0.1673, 0.6671, 0.0555], ["Ga", 0.3334, 0.0005, 0.0546], ["Ga", 0.1699, 0.1699, 0.0557], ["Ga", 0.3344, 0.5007, 0.0553], ["Ga", 0.5008, 0.8345, 0.0554], ["Ga", 0.5008, 0.3345, 0.055], ["Ga", 0.6669, 0.667, 0.0551], ["Ga", 0.8317, 0.0009, 0.0558], ["Ga", 0.6684, 0.1671, 0.0551], ["Ga", 0.8342, 0.5002, 0.0549], ["Ga", 0.0006, 0.8317, 0.0557], ["Ga", 0.0004, 0.3335, 0.0547], ["N", 0.0, 0.5, 0.0689], ["N", 0.1667, 0.8333, 0.0689], ["N", 0.0, 0.0, 0.0689], ["N", 0.1667, 0.3333, 0.0689], ["N", 0.3333, 0.6667, 0.0689], ["N", 0.3333, 0.1667, 0.0689], ["N", 0.5, 0.5, 0.0689], ["N", 0.6667, 0.8333, 0.0689], ["N", 0.5, 0.0, 0.0689], ["N", 0.6667, 0.3333, 0.0689], ["N", 0.8333, 0.6667, 0.0689], ["N", 0.8333, 0.1667, 0.0689], ["Ga", 0.0, 0.5, 0.1106], ["Ga", 0.1667, 0.8333, 0.1106], ["Ga", 0.0, 0.0, 0.1106], ["Ga", 0.1667, 0.3333, 0.1106], ["Ga", 0.3333, 0.6667, 0.1106], ["Ga", 0.3333, 0.1667, 0.1106], ["Ga", 0.5, 0.5, 0.1106], ["Ga", 0.6667, 0.8333, 0.1106], ["Ga", 0.5, 0.0, 0.1106], ["Ga", 0.6667, 0.3333, 0.1106], ["Ga", 0.8333, 0.6667, 0.1106], ["Ga", 0.8333, 0.1667, 0.1106], ["N", 0.1667, 0.6667, 0.1243], ["N", 0.3333, 1.0, 0.1243], ["N", 0.1667, 0.1667, 0.1243], ["N", 0.3333, 0.5, 0.1243], ["N", 0.5, 0.8333, 0.1243], ["N", 0.5, 0.3333, 0.1243], ["N", 0.6667, 0.6667, 0.1243], ["N", 0.8333, 1.0, 0.1243], ["N", 0.6667, 0.1667, 0.1243], ["N", 0.8333, 0.5, 0.1243], ["N", 0.0, 0.8333, 0.1243], ["N", 1.0, 0.3333, 0.1243], ["Ga", 0.1667, 0.6667, 0.1659], ["Ga", 0.3333, 1.0, 0.1659], ["Ga", 0.1667, 0.1667, 0.1659], ["Ga", 0.3333, 0.5, 0.1659], ["Ga", 0.5, 0.8333, 0.1659], ["Ga", 0.5, 0.3333, 0.1659], ["Ga", 0.6667, 0.6667, 0.1659], ["Ga", 0.8333, 1.0, 0.1659], ["Ga", 0.6667, 0.1667, 0.1659], ["Ga", 0.8333, 0.5, 0.1659], ["Ga", 0.0, 0.8333, 0.1659], ["Ga", 1.0, 0.3333, 0.1659], ["N", 0.0, 0.5, 0.1796], ["N", 0.1667, 0.8333, 0.1796], ["N", 0.0, 0.0, 0.1796], ["N", 0.1667, 0.3333, 0.1796], ["N", 0.3333, 0.6667, 0.1796], ["N", 0.3333, 0.1667, 0.1796], ["N", 0.5, 0.5, 0.1796], ["N", 0.6667, 0.8333, 0.1796], ["N", 0.5, 0.0, 0.1796], ["N", 0.6667, 0.3333, 0.1796], ["N", 0.8333, 0.6667, 0.1796], ["N", 0.8333, 0.1667, 0.1796], ["Ga", 0.0, 0.5, 0.2212], ["Ga", 0.1667, 0.8333, 0.2212], ["Ga", 0.0, 0.0, 0.2212], ["Ga", 0.1667, 0.3333, 0.2212], ["Ga", 0.3333, 0.6667, 0.2212], ["Ga", 0.3333, 0.1667, 0.2212], ["Ga", 0.5, 0.5, 0.2212], ["Ga", 0.6667, 0.8333, 0.2212], ["Ga", 0.5, 0.0, 0.2212], ["Ga", 0.6667, 0.3333, 0.2212], ["Ga", 0.8333, 0.6667, 0.2212], ["Ga", 0.8333, 0.1667, 0.2212], ["N", 0.1667, 0.6667, 0.2349], ["N", 0.3333, 1.0, 0.2349], ["N", 0.1667, 0.1667, 0.2349], ["N", 0.3333, 0.5, 0.2349], ["N", 0.5, 0.8333, 0.2349], ["N", 0.5, 0.3333, 0.2349], ["N", 0.6667, 0.6667, 0.2349], ["N", 0.8333, 1.0, 0.2349], ["N", 0.6667, 0.1667, 0.2349], ["N", 0.8333, 0.5, 0.2349], ["N", 0.0, 0.8333, 0.2349], ["N", 1.0, 0.3333, 0.2349], ["H", 0.3333, 1.0, 0.2566], ["H", 0.1667, 0.1667, 0.2566], ["H", 0.3333, 0.5, 0.2566], ["H", 0.5, 0.8333, 0.2566], ["H", 0.6667, 0.6667, 0.2566], ["H", 0.6667, 0.1667, 0.2566], ["H", 0.8333, 0.5, 0.2566], ["H", 0.0, 0.8333, 0.2566], ["H", 1.0, 0.3333, 0.2566], ["N", 0.0292, 0.506, 0.7363], ["Ta", 0.556, 0.9009, 0.8794], ["N", 0.3212, 0.1645, 0.6367], ["Mg", 0.4555, 0.4185, 0.7753], ["O", 0.9167, 0.0309, 0.8565], ["O", 0.2656, 0.8262, 0.686], ["O", 0.7432, 0.2552, 0.7468], ["O", 0.1611, 0.978, 0.7996], ["Ta", 0.3585, 0.3752, 0.9414], ["O", 0.4854, 0.5974, 0.7884], ["O", 0.9097, 0.7154, 0.7948], ["O", 0.1164, 0.6804, 0.8474], ["Mg", 0.8232, 0.6935, 0.7566], ["O", 0.6108, 0.7862, 0.8644], ["Ta", 0.5474, 0.7609, 0.7168], ["Ta", 0.8242, 0.5252, 0.6605], ["O", 0.5089, 0.6236, 0.6899], ["Ta", 0.6749, 0.1928, 0.6588], ["N", 0.6612, 0.3334, 0.6366], ["O", 0.8791, 0.5683, 0.9093], ["O", 0.9149, 0.7791, 0.8554], ["N", 0.8186, 0.4909, 0.8442], ["O", 0.029, 0.1709, 0.6895], ["O", 0.8376, 0.6634, 0.9605], ["O", 0.3488, 0.3871, 0.9004], ["Ta", 0.5869, 0.7845, 0.782], ["N", 0.8136, 0.3374, 0.6856], ["Mg", 0.8104, 0.0438, 0.8222], ["O", 0.3506, 0.7114, 0.9617], ["O", 0.1787, 0.8178, 0.6356], ["O", 0.3353, 0.5953, 0.8501], ["Mg", 0.972, 0.9331, 0.7863], ["O", 0.0262, 0.5156, 0.9597], ["O", 0.5796, 0.3383, 0.9107], ["O", 0.1362, 0.7636, 0.907], ["N", 0.2044, 0.8062, 0.7475], ["O", 0.5483, 0.9011, 0.6928], ["Ta", 0.5904, 0.0883, 0.7624], ["Mg", 0.2989, 0.907, 0.8902], ["N", 0.3693, 0.6822, 0.7346], ["Mg", 0.0848, 0.816, 0.7128], ["O", 0.2116, 0.6699, 0.7964], ["O", 0.1806, 0.025, 0.6936], ["Mg", 0.5991, 0.5275, 0.7147], ["O", 0.1688, 0.434, 0.7767], ["Ta", 0.948, 0.6747, 0.8311], ["O", 0.9826, 0.5223, 0.6364], ["Ta", 0.5067, 0.1889, 0.9385], ["O", 0.4719, 0.4782, 0.6355], ["Mg", 0.3287, 0.5058, 0.6621], ["Ta", 0.5308, 0.0539, 0.8268], ["N", 0.5119, 0.5251, 0.9593], ["Ta", 0.83, 0.8426, 0.6532], ["O", 0.3343, 0.6743, 0.639], ["Mg", 0.4767, 0.5732, 0.878], ["O", 0.1479, 0.7985, 0.9591], ["O", 0.8307, 0.8596, 0.6921], ["Ta", 0.0724, 0.1815, 0.8708], ["Mg", 0.3118, 0.9912, 0.6586], ["O", 0.4824, 0.1757, 0.6831], ["O", 0.9777, 0.8758, 0.7442], ["Ta", 0.6276, 0.397, 0.8309], ["O", 0.6744, 0.0533, 0.8525], ["Mg", 0.2929, 0.1272, 0.8249], ["Ta", 0.8442, 0.4179, 0.7242], ["Mg", 0.9837, 0.7773, 0.9303], ["O", 0.4616, 0.3618, 0.7359], ["Mg", 0.036, 0.342, 0.938], ["O", 0.0152, 0.202, 0.9063], ["O", 0.6158, 0.4251, 0.7932], ["Ta", 0.5271, 0.8775, 0.9433], ["Mg", 0.9979, 0.0119, 0.7145], ["N", 0.4003, 0.7968, 0.9087], ["Mg", 0.3882, 0.8885, 0.7183], ["N", 0.4261, 0.032, 0.7913], ["O", 0.9028, 0.8912, 0.9188], ["N", 0.2005, 0.3599, 0.9595], ["N", 0.9975, 0.9968, 0.6386], ["O", 0.993, 0.13, 0.7955], ["Mg", 0.6891, 0.6903, 0.9413], ["N", 0.8228, 0.6747, 0.6375], ["O", 0.0969, 0.3196, 0.8424], ["Ta", 0.3607, 0.1911, 0.7151], ["O", 0.673, 0.9873, 0.9117], ["Mg", 0.5057, 0.8431, 0.6528], ["O", 0.3019, 0.2882, 0.8025], ["N", 0.4389, 0.0792, 0.7368], ["N", 0.5025, 0.2011, 0.8409], ["O", 0.2228, 0.1487, 0.8628], ["O", 0.7661, 0.872, 0.7974], ["Ta", 0.3044, 0.7194, 0.8319], ["Mg", 0.9913, 0.3172, 0.6668], ["Ta", 0.2647, 0.9823, 0.7657], ["O", 0.502, 0.0128, 0.6393], ["O", 0.6519, 0.4764, 0.6796], ["N", 0.6704, 0.8515, 0.9598], ["O", 0.6539, 0.648, 0.9012], ["Mg", 0.0231, 0.5799, 0.8851], ["O", 0.8825, 0.1797, 0.959], ["Mg", 0.8033, 0.8229, 0.8824], ["O", 0.1578, 0.5124, 0.6776], ["Ta", 0.15, 0.1708, 0.6603], ["Ta", 0.4725, 0.3275, 0.6561], ["N", 0.3371, 0.3111, 0.6843], ["Ta", 0.1441, 0.6639, 0.6637], ["Ta", 0.195, 0.6752, 0.9356], ["N", 0.3653, 0.2062, 0.9579], ["O", 0.6704, 0.8409, 0.6361], ["O", 0.1229, 0.5179, 0.9112], ["N", 0.1522, 0.316, 0.639], ["Mg", 0.4161, 0.256, 0.8827], ["O", 0.2247, 0.1162, 0.7463], ["N", 0.8108, 0.1777, 0.6389], ["Ta", 0.143, 0.3045, 0.8034], ["O", 0.5456, 0.4622, 0.8564], ["O", 0.6932, 0.1195, 0.8003], ["Mg", 0.7047, 0.5119, 0.8914], ["O", 0.6521, 0.7084, 0.7437], ["Ta", 0.1969, 0.622, 0.7558], ["Mg", 0.8544, 0.0275, 0.9334], ["O", 0.6774, 0.3231, 0.9616], ["N", 0.5949, 0.9259, 0.7516], ["O", 0.7681, 0.5323, 0.7333], ["N", 0.5121, 0.027, 0.9593], ["N", 0.3964, 0.9011, 0.8536], ["O", 0.4891, 0.8301, 0.81], ["N", 0.9783, 0.6412, 0.6855], ["Mg", 0.8342, 0.4911, 0.9468], ["O", 0.4009, 0.0869, 0.9052]]}, "structure_after_r2scan": {"lattice_angstrom": [[9.567, 5.524, 0.0], [-9.567, 5.524, 0.0], [0.0, 0.0, 46.956]], "sites_fractional": [["Ga", 0.9944, 0.4967, 0.5963], ["Ga", 0.1633, 0.8272, 0.5973], ["Ga", 0.0007, 0.9984, 0.5973], ["Ga", 0.1615, 0.329, 0.5991], ["Ga", 0.3283, 0.6625, 0.5991], ["Ga", 0.3269, 0.1616, 0.5969], ["Ga", 0.4945, 0.4963, 0.5964], ["Ga", 0.6667, 0.8326, 0.5975], ["Ga", 0.4976, 0.0008, 0.5987], ["Ga", 0.6631, 0.3299, 0.5959], ["Ga", 0.8312, 0.665, 0.5968], ["Ga", 0.8303, 0.1637, 0.5999], ["N", 0.1641, 0.6611, 0.5836], ["N", 0.331, 0.9956, 0.584], ["N", 0.1631, 0.1651, 0.5831], ["N", 0.328, 0.4977, 0.5843], ["N", 0.4977, 0.8318, 0.5859], ["N", 0.4959, 0.3302, 0.5832], ["N", 0.6626, 0.6647, 0.584], ["N", 0.832, 0.9987, 0.5844], ["N", 0.6636, 0.1626, 0.5837], ["N", 0.8293, 0.4983, 0.5831], ["N", 0.9989, 0.8306, 0.5834], ["N", 0.9954, 0.3301, 0.5845], ["Ga", 0.1667, 0.666, 0.5423], ["Ga", 0.3335, 0.9996, 0.5425], ["Ga", 0.1662, 0.1668, 0.5421], ["Ga", 0.3318, 0.4995, 0.5427], ["Ga", 0.4995, 0.8333, 0.5431], ["Ga", 0.4993, 0.3328, 0.542], ["Ga", 0.6662, 0.6665, 0.5422], ["Ga", 0.8335, 0.0006, 0.5427], ["Ga", 0.6665, 0.1657, 0.5424], ["Ga", 0.833, 0.5, 0.5418], ["Ga", 0.0003, 0.8334, 0.5422], ["Ga", 0.9994, 0.3324, 0.5428], ["N", 0.0, 0.5, 0.5286], ["N", 0.1667, 0.8333, 0.5286], ["N", 0.0, 0.0, 0.5286], ["N", 0.1667, 0.3333, 0.5286], ["N", 0.3333, 0.6667, 0.5286], ["N", 0.3333, 0.1667, 0.5286], ["N", 0.5, 0.5, 0.5286], ["N", 0.6667, 0.8333, 0.5286], ["N", 0.5, 0.0, 0.5286], ["N", 0.6667, 0.3333, 0.5286], ["N", 0.8333, 0.6667, 0.5286], ["N", 0.8333, 0.1667, 0.5286], ["Ga", 0.0, 0.5, 0.4869], ["Ga", 0.1667, 0.8333, 0.4869], ["Ga", 0.0, 0.0, 0.4869], ["Ga", 0.1667, 0.3333, 0.4869], ["Ga", 0.3333, 0.6667, 0.4869], ["Ga", 0.3333, 0.1667, 0.4869], ["Ga", 0.5, 0.5, 0.4869], ["Ga", 0.6667, 0.8333, 0.4869], ["Ga", 0.5, 0.0, 0.4869], ["Ga", 0.6667, 0.3333, 0.4869], ["Ga", 0.8333, 0.6667, 0.4869], ["Ga", 0.8333, 0.1667, 0.4869], ["N", 0.1667, 0.6667, 0.4733], ["N", 0.3333, 1.0, 0.4733], ["N", 0.1667, 0.1667, 0.4733], ["N", 0.3333, 0.5, 0.4733], ["N", 0.5, 0.8333, 0.4733], ["N", 0.5, 0.3333, 0.4733], ["N", 0.6667, 0.6667, 0.4733], ["N", 0.8333, 1.0, 0.4733], ["N", 0.6667, 0.1667, 0.4733], ["N", 0.8333, 0.5, 0.4733], ["N", 0.0, 0.8333, 0.4733], ["N", 1.0, 0.3333, 0.4733], ["Ga", 0.1667, 0.6667, 0.4316], ["Ga", 0.3333, 1.0, 0.4316], ["Ga", 0.1667, 0.1667, 0.4316], ["Ga", 0.3333, 0.5, 0.4316], ["Ga", 0.5, 0.8333, 0.4316], ["Ga", 0.5, 0.3333, 0.4316], ["Ga", 0.6667, 0.6667, 0.4316], ["Ga", 0.8333, 1.0, 0.4316], ["Ga", 0.6667, 0.1667, 0.4316], ["Ga", 0.8333, 0.5, 0.4316], ["Ga", 0.0, 0.8333, 0.4316], ["Ga", 1.0, 0.3333, 0.4316], ["N", 0.0, 0.5, 0.418], ["N", 0.1667, 0.8333, 0.418], ["N", 0.0, 0.0, 0.418], ["N", 0.1667, 0.3333, 0.418], ["N", 0.3333, 0.6667, 0.418], ["N", 0.3333, 0.1667, 0.418], ["N", 0.5, 0.5, 0.418], ["N", 0.6667, 0.8333, 0.418], ["N", 0.5, 0.0, 0.418], ["N", 0.6667, 0.3333, 0.418], ["N", 0.8333, 0.6667, 0.418], ["N", 0.8333, 0.1667, 0.418], ["Ga", 0.0, 0.5, 0.3763], ["Ga", 0.1667, 0.8333, 0.3763], ["Ga", 0.0, 0.0, 0.3763], ["Ga", 0.1667, 0.3333, 0.3763], ["Ga", 0.3333, 0.6667, 0.3763], ["Ga", 0.3333, 0.1667, 0.3763], ["Ga", 0.5, 0.5, 0.3763], ["Ga", 0.6667, 0.8333, 0.3763], ["Ga", 0.5, 0.0, 0.3763], ["Ga", 0.6667, 0.3333, 0.3763], ["Ga", 0.8333, 0.6667, 0.3763], ["Ga", 0.8333, 0.1667, 0.3763], ["N", 0.1667, 0.6667, 0.3627], ["N", 0.3333, 1.0, 0.3627], ["N", 0.1667, 0.1667, 0.3627], ["N", 0.3333, 0.5, 0.3627], ["N", 0.5, 0.8333, 0.3627], ["N", 0.5, 0.3333, 0.3627], ["N", 0.6667, 0.6667, 0.3627], ["N", 0.8333, 1.0, 0.3627], ["N", 0.6667, 0.1667, 0.3627], ["N", 0.8333, 0.5, 0.3627], ["N", 0.0, 0.8333, 0.3627], ["N", 1.0, 0.3333, 0.3627], ["H", 0.3333, 1.0, 0.3409], ["H", 0.1667, 0.1667, 0.3409], ["H", 0.3333, 0.5, 0.3409], ["H", 0.5, 0.8333, 0.3409], ["H", 0.6667, 0.6667, 0.3409], ["H", 0.6667, 0.1667, 0.3409], ["H", 0.8333, 0.5, 0.3409], ["H", 0.0, 0.8333, 0.3409], ["H", 1.0, 0.3333, 0.3409], ["Ga", 0.0068, 0.5019, 0.9999], ["Ga", 0.169, 0.83, 0.9976], ["Ga", 0.0036, 0.0034, 0.0071], ["Ga", 0.1709, 0.3382, 0.9983], ["Ga", 0.3368, 0.6687, 0.0025], ["Ga", 0.3377, 0.1686, 0.9987], ["Ga", 0.5014, 0.5019, 0.9992], ["Ga", 0.6708, 0.8351, 0.9988], ["Ga", 0.505, 0.0047, 0.0004], ["Ga", 0.6667, 0.3304, 0.0009], ["Ga", 0.8343, 0.669, 0.9988], ["Ga", 0.8393, 0.1703, 0.9972], ["N", 0.1694, 0.6687, 0.0143], ["N", 0.3328, 0.9992, 0.0125], ["N", 0.1721, 0.1698, 0.0134], ["N", 0.3359, 0.5024, 0.0144], ["N", 0.5051, 0.8372, 0.014], ["N", 0.5019, 0.3339, 0.014], ["N", 0.6701, 0.6692, 0.0135], ["N", 0.8357, 0.0022, 0.0136], ["N", 0.6733, 0.1675, 0.0139], ["N", 0.8365, 0.5021, 0.0125], ["N", 0.0038, 0.8344, 0.0126], ["N", 0.0036, 0.3346, 0.0134], ["Ga", 0.1667, 0.6668, 0.0554], ["Ga", 0.333, 0.9998, 0.0545], ["Ga", 0.1697, 0.1695, 0.0556], ["Ga", 0.3337, 0.5001, 0.0553], ["Ga", 0.501, 0.8342, 0.0553], ["Ga", 0.5004, 0.3338, 0.0551], ["Ga", 0.6667, 0.6668, 0.0548], ["Ga", 0.8313, 0.0005, 0.0556], ["Ga", 0.6681, 0.1668, 0.0551], ["Ga", 0.8337, 0.5001, 0.0546], ["Ga", 0.0005, 0.8314, 0.0554], ["Ga", 0.0004, 0.3333, 0.0546], ["N", 0.0, 0.5, 0.0689], ["N", 0.1667, 0.8333, 0.0689], ["N", 0.0, 0.0, 0.0689], ["N", 0.1667, 0.3333, 0.0689], ["N", 0.3333, 0.6667, 0.0689], ["N", 0.3333, 0.1667, 0.0689], ["N", 0.5, 0.5, 0.0689], ["N", 0.6667, 0.8333, 0.0689], ["N", 0.5, 0.0, 0.0689], ["N", 0.6667, 0.3333, 0.0689], ["N", 0.8333, 0.6667, 0.0689], ["N", 0.8333, 0.1667, 0.0689], ["Ga", 0.0, 0.5, 0.1106], ["Ga", 0.1667, 0.8333, 0.1106], ["Ga", 0.0, 0.0, 0.1106], ["Ga", 0.1667, 0.3333, 0.1106], ["Ga", 0.3333, 0.6667, 0.1106], ["Ga", 0.3333, 0.1667, 0.1106], ["Ga", 0.5, 0.5, 0.1106], ["Ga", 0.6667, 0.8333, 0.1106], ["Ga", 0.5, 0.0, 0.1106], ["Ga", 0.6667, 0.3333, 0.1106], ["Ga", 0.8333, 0.6667, 0.1106], ["Ga", 0.8333, 0.1667, 0.1106], ["N", 0.1667, 0.6667, 0.1243], ["N", 0.3333, 1.0, 0.1243], ["N", 0.1667, 0.1667, 0.1243], ["N", 0.3333, 0.5, 0.1243], ["N", 0.5, 0.8333, 0.1243], ["N", 0.5, 0.3333, 0.1243], ["N", 0.6667, 0.6667, 0.1243], ["N", 0.8333, 1.0, 0.1243], ["N", 0.6667, 0.1667, 0.1243], ["N", 0.8333, 0.5, 0.1243], ["N", 0.0, 0.8333, 0.1243], ["N", 1.0, 0.3333, 0.1243], ["Ga", 0.1667, 0.6667, 0.1659], ["Ga", 0.3333, 1.0, 0.1659], ["Ga", 0.1667, 0.1667, 0.1659], ["Ga", 0.3333, 0.5, 0.1659], ["Ga", 0.5, 0.8333, 0.1659], ["Ga", 0.5, 0.3333, 0.1659], ["Ga", 0.6667, 0.6667, 0.1659], ["Ga", 0.8333, 1.0, 0.1659], ["Ga", 0.6667, 0.1667, 0.1659], ["Ga", 0.8333, 0.5, 0.1659], ["Ga", 0.0, 0.8333, 0.1659], ["Ga", 1.0, 0.3333, 0.1659], ["N", 0.0, 0.5, 0.1796], ["N", 0.1667, 0.8333, 0.1796], ["N", 0.0, 0.0, 0.1796], ["N", 0.1667, 0.3333, 0.1796], ["N", 0.3333, 0.6667, 0.1796], ["N", 0.3333, 0.1667, 0.1796], ["N", 0.5, 0.5, 0.1796], ["N", 0.6667, 0.8333, 0.1796], ["N", 0.5, 0.0, 0.1796], ["N", 0.6667, 0.3333, 0.1796], ["N", 0.8333, 0.6667, 0.1796], ["N", 0.8333, 0.1667, 0.1796], ["Ga", 0.0, 0.5, 0.2212], ["Ga", 0.1667, 0.8333, 0.2212], ["Ga", 0.0, 0.0, 0.2212], ["Ga", 0.1667, 0.3333, 0.2212], ["Ga", 0.3333, 0.6667, 0.2212], ["Ga", 0.3333, 0.1667, 0.2212], ["Ga", 0.5, 0.5, 0.2212], ["Ga", 0.6667, 0.8333, 0.2212], ["Ga", 0.5, 0.0, 0.2212], ["Ga", 0.6667, 0.3333, 0.2212], ["Ga", 0.8333, 0.6667, 0.2212], ["Ga", 0.8333, 0.1667, 0.2212], ["N", 0.1667, 0.6667, 0.2349], ["N", 0.3333, 1.0, 0.2349], ["N", 0.1667, 0.1667, 0.2349], ["N", 0.3333, 0.5, 0.2349], ["N", 0.5, 0.8333, 0.2349], ["N", 0.5, 0.3333, 0.2349], ["N", 0.6667, 0.6667, 0.2349], ["N", 0.8333, 1.0, 0.2349], ["N", 0.6667, 0.1667, 0.2349], ["N", 0.8333, 0.5, 0.2349], ["N", 0.0, 0.8333, 0.2349], ["N", 1.0, 0.3333, 0.2349], ["H", 0.3333, 1.0, 0.2566], ["H", 0.1667, 0.1667, 0.2566], ["H", 0.3333, 0.5, 0.2566], ["H", 0.5, 0.8333, 0.2566], ["H", 0.6667, 0.6667, 0.2566], ["H", 0.6667, 0.1667, 0.2566], ["H", 0.8333, 0.5, 0.2566], ["H", 0.0, 0.8333, 0.2566], ["H", 1.0, 0.3333, 0.2566], ["N", 0.9996, 0.4724, 0.7415], ["Ta", 0.5144, 0.8666, 0.8788], ["N", 0.3178, 0.1552, 0.637], ["Mg", 0.4245, 0.3914, 0.7759], ["O", 0.8714, 0.9827, 0.8558], ["O", 0.2445, 0.8128, 0.6865], ["O", 0.7023, 0.2382, 0.746], ["O", 0.1252, 0.9672, 0.8014], ["Ta", 0.3458, 0.3521, 0.9413], ["O", 0.4923, 0.5815, 0.789], ["O", 0.8682, 0.6976, 0.7948], ["O", 0.0841, 0.6287, 0.8508], ["Mg", 0.8173, 0.701, 0.7554], ["O", 0.557, 0.7426, 0.8632], ["Ta", 0.5028, 0.7343, 0.7203], ["Ta", 0.817, 0.5132, 0.6605], ["O", 0.4872, 0.6043, 0.6928], ["Ta", 0.6719, 0.1862, 0.6588], ["N", 0.6578, 0.3268, 0.6367], ["O", 0.8599, 0.5549, 0.9097], ["O", 0.8904, 0.7216, 0.854], ["N", 0.8024, 0.4445, 0.8336], ["O", 0.0227, 0.1602, 0.6896], ["O", 0.8318, 0.6652, 0.9592], ["O", 0.3459, 0.3627, 0.9003], ["Ta", 0.5615, 0.767, 0.7831], ["N", 0.804, 0.3234, 0.6868], ["Mg", 0.7844, 0.0469, 0.8243], ["O", 0.3432, 0.7003, 0.9628], ["O", 0.1761, 0.8093, 0.6357], ["O", 0.2795, 0.5325, 0.8444], ["Mg", 0.9357, 0.9238, 0.7927], ["O", 0.0165, 0.5066, 0.9603], ["O", 0.5719, 0.3141, 0.9096], ["O", 0.125, 0.7558, 0.9058], ["N", 0.1583, 0.786, 0.747], ["O", 0.5125, 0.8708, 0.6948], ["Ta", 0.5521, 0.0695, 0.7632], ["Mg", 0.2465, 0.9172, 0.8832], ["N", 0.3277, 0.6573, 0.7393], ["Mg", 0.0632, 0.8071, 0.7063], ["O", 0.122, 0.6727, 0.8002], ["O", 0.1807, 0.0226, 0.6932], ["Mg", 0.5901, 0.5214, 0.7151], ["O", 0.1621, 0.468, 0.7911], ["Ta", 0.9325, 0.6351, 0.8254], ["O", 0.979, 0.5131, 0.6361], ["Ta", 0.5004, 0.17, 0.9384], ["O", 0.4701, 0.4706, 0.6356], ["Mg", 0.3232, 0.4937, 0.663], ["Ta", 0.4797, 0.0168, 0.8262], ["N", 0.4969, 0.501, 0.9596], ["Ta", 0.8405, 0.8353, 0.6548], ["O", 0.3306, 0.6655, 0.6395], ["Mg", 0.4531, 0.5395, 0.876], ["O", 0.1448, 0.7926, 0.9588], ["O", 0.8856, 0.8428, 0.693], ["Ta", 0.0242, 0.0824, 0.8797], ["Mg", 0.3094, 0.9821, 0.6592], ["O", 0.4807, 0.1721, 0.6838], ["O", 0.9745, 0.894, 0.751], ["Ta", 0.6046, 0.3597, 0.8292], ["O", 0.6293, 0.0189, 0.8521], ["Mg", 0.2605, 0.108, 0.8265], ["Ta", 0.8218, 0.4031, 0.7256], ["Mg", 0.9679, 0.7639, 0.9262], ["O", 0.4527, 0.3537, 0.7358], ["Mg", 0.0253, 0.3296, 0.9376], ["O", 0.983, 0.1756, 0.9075], ["O", 0.5652, 0.3597, 0.792], ["Ta", 0.5172, 0.8592, 0.9433], ["Mg", 0.0162, 0.0261, 0.7188], ["N", 0.3789, 0.7677, 0.9107], ["Mg", 0.347, 0.8607, 0.7217], ["N", 0.3763, 0.0052, 0.7914], ["O", 0.9359, 0.9137, 0.9064], ["N", 0.187, 0.3357, 0.959], ["N", 0.999, 0.9876, 0.6381], ["O", 0.9746, 0.1521, 0.8026], ["Mg", 0.6626, 0.6619, 0.9419], ["N", 0.8267, 0.6699, 0.6376], ["O", 0.0992, 0.2466, 0.8532], ["Ta", 0.3523, 0.1819, 0.7157], ["O", 0.6465, 0.9593, 0.91], ["Mg", 0.5038, 0.832, 0.6541], ["O", 0.2754, 0.2762, 0.8055], ["N", 0.3986, 0.0538, 0.7375], ["N", 0.4668, 0.1682, 0.8432], ["O", 0.1942, 0.0672, 0.8695], ["O", 0.7351, 0.8738, 0.8003], ["Ta", 0.2527, 0.6722, 0.8303], ["Mg", 0.9845, 0.3048, 0.6684], ["Ta", 0.2097, 0.9632, 0.7652], ["O", 0.4998, 0.0032, 0.6402], ["O", 0.6481, 0.4723, 0.6799], ["N", 0.6703, 0.8403, 0.9583], ["O", 0.6457, 0.6397, 0.9011], ["Mg", 0.0046, 0.5626, 0.887], ["O", 0.8681, 0.1704, 0.9592], ["Mg", 0.7744, 0.7881, 0.8745], ["O", 0.1537, 0.5011, 0.6782], ["Ta", 0.1469, 0.1638, 0.6603], ["Ta", 0.4669, 0.3194, 0.6567], ["N", 0.3302, 0.3042, 0.6838], ["Ta", 0.1375, 0.6492, 0.6634], ["Ta", 0.193, 0.6737, 0.934], ["N", 0.3576, 0.188, 0.9578], ["O", 0.6748, 0.8335, 0.6389], ["O", 0.1094, 0.5067, 0.9124], ["N", 0.1481, 0.3076, 0.639], ["Mg", 0.4037, 0.2234, 0.8833], ["O", 0.2047, 0.1208, 0.7448], ["N", 0.8083, 0.1697, 0.6395], ["Ta", 0.1338, 0.3124, 0.815], ["O", 0.551, 0.4505, 0.8558], ["O", 0.6466, 0.0971, 0.8013], ["Mg", 0.6853, 0.4944, 0.8913], ["O", 0.6374, 0.7105, 0.7437], ["Ta", 0.1549, 0.6081, 0.761], ["Mg", 0.8299, 0.0201, 0.9321], ["O", 0.6683, 0.3146, 0.9615], ["N", 0.5584, 0.9078, 0.753], ["O", 0.7625, 0.5332, 0.7335], ["N", 0.5097, 0.0131, 0.9596], ["N", 0.3506, 0.8547, 0.8531], ["O", 0.4255, 0.7812, 0.8062], ["N", 0.9695, 0.6159, 0.6859], ["Mg", 0.8297, 0.4851, 0.9477], ["O", 0.3958, 0.056, 0.9065]]}, "definitions": "The barrier for holes is the channel's valence edge less the insulator's, and that for electrons is the insulator's conduction edge less the channel's. By our own rule, the glass's valence edge passes over one filled level for every 20 anions, which in oxides usually puts it 0.2 to 0.7 eV under the highest, and with nitrogen can put it further. Its conduction edge passes over up to as many empty levels that are spread over fewer than ten atoms.", "run_times": ["r²SCAN and HSE06 on the channel's crystal (4 atoms): 11 s on 16 vCPUs (Intel Xeon).", "melt, quench and vibrations of the glass with PET-MAD, 6 runs (111 atoms): 2,278 to 2,385 s each on 4 vCPUs (AMD EPYC).", "r²SCAN relaxation of the glass in the DFT code, 6 runs (111 atoms): 126 to 722 s each on 16 vCPUs (AMD EPYC, Intel Xeon).", "levels of the glass in the DFT code, once with HSE06 and twice with dielectric-dependent PBE0, 6 runs (111 atoms): 217 to 468 s each on 16 vCPUs (AMD EPYC, Intel Xeon).", "melt and quench of the insulator on the channel with PET-MAD, 10 runs (297 atoms): 1,344 to 1,800 s each on 16 vCPUs (AMD EPYC, Intel Xeon).", "r²SCAN relaxation of the stack in the DFT code, 10 runs (387 atoms): 414 to 1,627 s each on 16 vCPUs (AMD EPYC, Intel Xeon)."]}